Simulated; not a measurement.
{"formula": "Bi7Ta3O18", "space_group": "P1", "property": "band gap", "method": {"name": "HSE06, without phonons or spin–orbit coupling, but for the values that name the coupling", "program": "dft", "known_error": "In our tests on 25 oxides of early transition metals to which it gave 2 to 4 eV, HSE06 missed the measured gap, mostly an edge of absorption, by 0.4 eV on average, and was usually too wide."}, "notes": ["Coordinates of k are in the reciprocal axes of the conventional cell."], "caution": "The crystal's structure or ground state is in some doubt; see the notes after the results.", "structure": {"cell": {"a": 6.656, "b": 7.613, "c": 16.687, "alpha": 103.15, "beta": 94.25, "gamma": 90.06}, "sites": [["Bi", "1a", 0, 0, 0], ["Bi", "1a", 0.0026, 0.4813, 0.9765], ["Bi", "1a", 0.1321, 0.0335, 0.5847], ["Bi", "1a", 0.13, 0.541, 0.6197], ["Bi", "1a", 0.3002, 0.9045, 0.7991], ["Bi", "1a", 0.3578, 0.3891, 0.7959], ["Bi", "1a", 0.4679, 0.7556, 0.0162], ["Bi", "1a", 0.475, 0.2535, 0.0176], ["Bi", "1a", 0.6166, 0.8047, 0.6161], ["Bi", "1a", 0.6298, 0.2926, 0.5884], ["Bi", "1a", 0.669, 0.0986, 0.2011], ["Bi", "1a", 0.7205, 0.5941, 0.1899], ["Bi", "1a", 0.9016, 0.7033, 0.4118], ["Bi", "1a", 0.9589, 0.2158, 0.4049], ["Ta", "1a", 0.1914, 0.8428, 0.1882], ["Ta", "1a", 0.1951, 0.3411, 0.1903], ["Ta", "1a", 0.4183, 0.4611, 0.4168], ["Ta", "1a", 0.4239, 0.9565, 0.412], ["Ta", "1a", 0.8286, 0.6462, 0.7935], ["Ta", "1a", 0.8341, 0.1417, 0.7908], ["O", "1a", 0.1235, 0.579, 0.7599], ["O", "1a", 0.1284, 0.1779, 0.7781], ["O", "1a", 0.1181, 0.505, 0.4341], ["O", "1a", 0.1242, 0.9271, 0.4445], ["O", "1a", 0.1346, 0.5979, 0.2008], ["O", "1a", 0.1623, 0.3143, 0.0608], ["O", "1a", 0.1652, 0.7391, 0.0618], ["O", "1a", 0.2417, 0.0778, 0.1607], ["O", "1a", 0.2881, 0.8225, 0.6655], ["O", "1a", 0.303, 0.9275, 0.2994], ["O", "1a", 0.3085, 0.9813, 0.9653], ["O", "1a", 0.3178, 0.3677, 0.298], ["O", "1a", 0.3159, 0.472, 0.9349], ["O", "1a", 0.3338, 0.3243, 0.6476], ["O", "1a", 0.3578, 0.2192, 0.4376], ["O", "1a", 0.4573, 0.9778, 0.5374], ["O", "1a", 0.4606, 0.563, 0.5369], ["O", "1a", 0.4711, 0.6983, 0.3953], ["O", "1a", 0.491, 0.3665, 0.1561], ["O", "1a", 0.4911, 0.7873, 0.1579], ["O", "1a", 0.5479, 0.1001, 0.8021], ["O", "1a", 0.5536, 0.7029, 0.803], ["O", "1a", 0.6449, 0.038, 0.0727], ["O", "1a", 0.695, 0.0068, 0.4013], ["O", "1a", 0.6994, 0.4033, 0.4058], ["O", "1a", 0.7376, 0.5296, 0.0646], ["O", "1a", 0.7779, 0.5395, 0.6686], ["O", "1a", 0.7758, 0.1379, 0.6722], ["O", "1a", 0.7986, 0.4099, 0.8207], ["O", "1a", 0.8816, 0.7814, 0.5387], ["O", "1a", 0.8883, 0.8817, 0.764], ["O", "1a", 0.9041, 0.1603, 0.912], ["O", "1a", 0.9112, 0.8941, 0.1972], ["O", "1a", 0.9152, 0.2989, 0.2018], ["O", "1a", 0.9311, 0.7472, 0.9067], ["O", "1a", 0.9696, 0.2573, 0.5331]], "relaxed_in": "r²SCAN", "starting_structure": "a measured one from the Crystallography Open Database"}, "values": {"band_gap_eV": 3.66, "gap_type": "indirect", "valence_top_at": "zone-boundary point k = (0, 0.5, −0.5)", "conduction_bottom_at": "zone-boundary point k = (0.5, 0, −0.5)", "least_direct_gap_eV": 3.89, "least_direct_gap_at": "zone-boundary point k = (0.5, 0, −0.5)", "band_gap_with_spin_orbit_eV": 3.33}, "ground_state": {"method": "r²SCAN", "program": "dft", "energy_above_hull_meV_per_atom": 2, "band_gap_eV": 3.0, "band_gap_with_spin_orbit_eV": 2.67, "magnetic_order": "none"}, "notes_on_the_results": {"notes": ["HSE06 with spin–orbit coupling gave no result. By the plan of the DFT code, the quick way to the hybrid's levels with spin–orbit coupling needs more memory than this cell's run had here, and no run with more gave a result. Another build or program may need far less.", "The gap with spin–orbit coupling is HSE06's, less the 0.33 eV that the coupling takes from the gap in r²SCAN on this structure.", "The remaining notes are on the crystal's structure and ground state.", "The ground state's band edges weren't searched for again with spin–orbit coupling, so its gap with that may be too wide."]}, "run_times": {"this_property": ["HSE06 single point with band energies, 2 runs (56 atoms, 9 k-points, bands at 3 k-points): 4.6 to 12 min each on 32 vCPUs.", "The DFT code, check of an input that wasn't run, unfinished: 54 s on 32 vCPUs (Intel Xeon).", "r²SCAN+SOC single point with band energies (56 atoms, 12 k-points, with a search for the band edges over many further k-points): 9.4 h on 16 vCPUs (AMD EPYC).", "Together these used 159 vCPU-hours.", "Of these, the runs added for a study of the band edges with spin–orbit coupling (methods run: r²SCAN+SOC) used 150 vCPU-hours.", "A calculation may also rest on runs that weren't added for it."]}}